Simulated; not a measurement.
{"formula": "CePtAl4Ge2", "space_group": "R-3m", "property": "surface energy and work function", "of": {"face": "(0 0 0 1)", "terminations": ["Al, with Pt at 0.76 Å beneath it as cut", "Al, with Ge at 0.94 Å beneath it as cut"]}, "method": {"name": "r²SCAN on a slab", "program": "dft", "known_error": "In our r²SCAN tests on four faces of Fe and Ni, work functions were 0.25 to 1.0 eV too low, and Fe's mean surface energy matched measurement; other magnets' are untested."}, "notes": ["The slab was started in the crystal's magnetic order, and no other was tried at the face.", "Its f electrons can settle in other orbitals than the crystal's, which isn't checked directly. In our tests that moved a metal's surface energy by about 0.1 J/m², and made an oxide's far too high.", "The surface stress is rough: in our test on one face of a metal, it went from 0.8 to 1.9 N/m with the mesh and the thickness.", "The moments are sizes, for each element's outermost atoms, however deep those lie. Each is within a sphere whose radius is about 0.4 of its atom's shortest bond, so a change in that bond at the face changes the value by that alone.", "The slab's two sides differ, so its energy and stress are their means, and any pair of numbers is in the order of the terminations.", "The slab is bare and stoichiometric. A learned potential (PET-OMat) chose its cut and starting positions, from which r²SCAN relaxed it, with its middle held. A reconstruction may have been missed, and no other thickness was tried.", "The values leave out spin–orbit coupling.", "The remaining notes are on the crystal's structure and ground state.", "r²SCAN leaves the 4f electron of trivalent Ce at the Fermi level, which can make an insulator a metal. A partly filled 4f shell has several states in r²SCAN, and a calculation can end in one that is up to 0.1 eV per atom above the lowest.", "r²SCAN can give a metal moments that are too large, or that the real one lacks, and can choose the wrong order."], "caution": "The crystal's structure or ground state is in some doubt; see the notes after the results.", "structure": {"cell": {"a": 4.187, "c": 31.951}, "sites": [["Ce", "3a", 0, 0, 0], ["Pt", "3b", 0, 0, 0.5], ["Al", "6c", 0, 0, 0.1904], ["Al", "6c", 0, 0, 0.4211], ["Ge", "6c", 0, 0, 0.2749]], "relaxed_in": "r²SCAN", "starting_structure": "a calculated one from the Open Quantum Materials Database", "slab": {"atoms": 32, "thickness_A": 10.7, "surface_cell": {"a": 7.25, "b": 8.38, "gamma": 90.0}}}, "values": {"mean_surface_energy_J_per_m2": 1.25, "work_function_eV": [4.51, 4.09], "mean_tensile_surface_stress_averaged_over_directions_N_per_m": 0.1, "outer_atoms_move_out_from_slab_middle_A": [{"Al": -0.1}, {"Al": -0.33}], "moment_within_spheres_of_topmost_atoms_μB": [{"Ce": 1.02}, {"Ce": 1.02}], "their_moment_within_spheres_in_the_crystal_μB": [{"Ce": 1.01}, {"Ce": 1.01}]}, "ground_state": {"method": "r²SCAN", "program": "dft", "energy_above_hull_meV_per_atom": 0, "magnetic_order": "antiferromagnetic", "kind_of_order_is_decided_in_this_method": false}, "notes_on_the_results": {"notes": ["The cut breaks 6.6 Al–Ge (2.70 Å) and 6.6 Pt–Al (2.52 Å) bonds per nm², besides 19.8 Al–Al (2.99 Å) contacts, for the two new faces together.", "The remaining notes are on the crystal's structure and ground state.", "The magnetic order is undecided, since the lowest states are too close to rank with confidence."]}, "run_times": {"this_property": ["The learned potential PET-OMat, first guess at the structure, which DFT may not use (32 atoms): 9 s on 4 vCPUs (AMD EPYC).", "The learned potential PET-OMat, screening and relaxations of candidate slabs, 4 runs: from 42 s (at most 96 atoms, 1 face) to 3.0 min (at most 160 atoms, 4 faces) on 16 vCPUs (AMD EPYC), summing to 7.8 min.", "r²SCAN relaxation in a fixed cell, 3 runs (spin-polarised, cell with vacuum): from 3.7 min (32 atoms, 25 k-points, 4 steps) to 18 min (64 atoms, 20 k-points, 8 steps) on 16 vCPUs (AMD EPYC), summing to 38 min.", "r²SCAN single point, 6 runs (spin-polarised): from 3.4 min (32 atoms, 56 k-points, cell with vacuum) to 22 min (128 atoms, 21 k-points, cell with vacuum) on 16 vCPUs (AMD EPYC), summing to 81 min.", "r²SCAN relaxation in a fixed cell, with its SCF unconverged, 2 runs (64 atoms, 20 k-points, spin-polarised, cell with vacuum): 72 min to 3.1 h each on 16 vCPUs (AMD EPYC).", "r²SCAN relaxation in a fixed cell, out of memory (64 atoms, 20 k-points, spin-polarised, cell with vacuum): 5 s on 32 vCPUs (AMD EPYC).", "Together these used 103 vCPU-hours.", "These runs were for 4 cuts of its faces together."]}}